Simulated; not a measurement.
{"defect": "interstitial O", "place": "0.3 Å into the 4H-SiC from interface 1, the Si face, (0001), of 4H-SiC under SiO₂", "stack": "SiO₂ on the polar faces of 4H-SiC", "series": ["interstitial O in a stack of SiO₂ on the polar faces of 4H-SiC, by its depth at interface 1, the Si face, (0001), of 4H-SiC under SiO₂", "an interstitial at one place by the interface (at atom O253) in a stack of SiO₂ on the polar faces of 4H-SiC, by its element"], "model": "The clean cell has 282 atoms and is 11.1 × 11.1 Å in the plane. It repeats 15 Å of 4H-SiC and 11 Å of amorphous SiO₂, with no vacuum. In the plane the 4H-SiC has r²SCAN's lattice constant (a = 3.078 Å). The film is one small, fully bonded network of about 2.2 g/cm³, which stands in for the glass. Interface 1 has 11 Si–O bonds to the film, with one C adatom on three Si. Interface 2 has eight C–Si and three C–O bonds to the film. The cell is one of 48 networks that were annealed by switching bonds under a model of springs, with eight H atoms on chosen sorts of site. The learned potential PET-MAD relaxed the lowest, and r²SCAN chose among eight for a low energy, a clean gap, a small field in the channel and a usual density. The cell was aged until 47 anneals and pushes with PET-MAD proposed nothing that r²SCAN put 0.01 eV lower. r²SCAN then relaxed its atoms and its period. A real interface has many local structures, and this is only one.", "method": "Plane-wave PAW DFT in our DFT code, with waves that fade out about a cutoff of 510 eV and end at 561, the one k-point (¼, ¼, ¼) and 0.01 eV of Gaussian smearing. The meta-GGA r²SCAN and the screened hybrid HSE06 each relaxed all the atoms, at a fixed lattice. The learned potential PET-MAD, which knows no charge, relaxed 122 starts near this site and proposed 32 forms. Rough neutral single points, and then the relaxed states' orbitals, suggested which charges could be stable with the Fermi level between about -1.6 and 4.7 eV on HSE06's scale below. No charge past ±4 was tried, nor past ±2 in a cell that differs from the clean one only by an O atom or an added H. r²SCAN relaxed the likeliest forms, and some that were built by rule, with the charge +1, 0, −1 or −2. In each charge that it held, it also relaxed any new form among the lowest two that another learned potential found from those forms and 32 or more distortions. That search had two rounds, whose starts and forms are counted together, repeats included. The second had more and other distortions, and handed up to twice as many forms to r²SCAN. Where the added atom had taken a like atom's site, the atoms were numbered anew so that the interstitial comes last, if that centred the model of the images better or let a lower form at the same place count. HSE06 relaxed the lowest of them and further starts, with the charge +1, 0, −1 or −2. Each charge's lowest state was then solved again, in every functional, with a free spin and a search for lower electronic states. A charge counts only if it stays at the defect. Its periodic images are removed by this study's own solution of Komsa and Pasquarello's model, with a Gaussian charge and a fitted dipole between layers of calculated permittivity, lined up at the far atoms. As a check, HSE06 relaxed each state again in a cell of twice the area, without that search. A layer's band edges are calculated apart, in the same functional on a k-mesh, and lined up by the potential at its inner atoms. They are the bulk material's, and lack a thin layer's confinement, though a monolayer's are those of the lone sheet. A crystal's have r²SCAN's shift from spin–orbit coupling, which nothing else has, and a glass's lie in the tails of its bands. No energy has vibrations or temperature.", "known_errors": "Against 10 measured levels of dangling bonds at Si and SiC under SiO₂, HSE06 was 0.58 eV off on average (28% of the gap). That failed our check, as it did no better between like cases than predicting no change. On Si its +1/0 levels were on average 0.31 eV too low (28%), and its 0/−1 levels 0.13 eV too high (12%). On SiC those of a C adatom over a second-layer C, which may not be the measured centre, were 2.01 eV too high (62%). On the hollow site, which was tried afterwards, its +1/0 level was 0.43 eV too low (13%), and its 0/−1 level 0.92 eV too high (28%). Against 46 measured levels of main-group defects in bulk crystals, placed in the middle of such stacks' channels, HSE06 gave a value for 43, and was 0.13 eV off on average (7% of the gap). That missed our marks, but beat predicting no change between like cases. Against 24 measured levels of transition metals placed likewise, HSE06 was 0.18 eV off on average (13% of the gap). That passed our check. Against 9 measured levels in insulators, which are less surely assigned, HSE06 gave a value for 7, and was 0.54 eV off on average (8% of the insulator's calculated gap), mostly too low. That missed our marks, but beat predicting no change between like cases. Against 36 measured valence offsets at insulators, HSE06 was 0.73 eV off on average (36% of their size), mostly too low. That missed our marks, but beat predicting no change between like cases. HSE06's isotropic hyperfine couplings were a median of 22% from 9 measured ones. That missed our marks, but beat predicting no change between like cases. This stack's HSE06 barrier for holes from 4H-SiC into amorphous SiO₂, at its (0001) face, is 0.64 eV (23%) under the median of 4 laboratories' measurements, which span 1.1 eV. This stack's HSE06 barrier for electrons from the valence edge of 4H-SiC into amorphous SiO₂, at its (0001) face, is 0.72 eV (12%) under one laboratory's measurement. A 4×4 k-mesh moved r²SCAN's formation energies of seven defects by up to 0.03 eV (about 1%) in a stack on Si that is 12 Å wide, and a Si vacancy's by 0.18 eV (about 5%) in one of 11 Å. The search for forms had one round unless the method says two, and it can miss a lower one, above all in a glass. After one round, a harder search put some charge over 0.1 eV lower in r²SCAN in 18 of 70 random defects, by 0.55 eV on average (19% of those formation energies) and up to 1.3. After two, a third round did so in 8 of 50 others, by 0.47 eV on average (23% of those formation energies) and up to 1.0. A state with fewer than two unpaired electrons had our DFT code's light search for lower electronic states, and its standard one lowered none of 180 such states. In 139 defects, VASP's r²SCAN levels on the same structures differed by 0.02 eV on average (0.8% of the first layer's HSE06 gap).", "notes": ["In charge −2 the atoms ended in different forms in HSE06 and r²SCAN, so part of their difference is one of structure.", "In HSE06's charge −1 the defect's rebonding has left C160 short of a bond, about 4 Å away and 1.9 Å into the 4H-SiC from interface 1, the Si face, (0001), of 4H-SiC under SiO₂. In charge −1 an unpaired electron is centred there. A carrier on such an atom counts as staying at the defect, but the place given and the model of the images don't follow it there. "], "conventions": "Edges, levels and orbitals count from each functional's own valence edge of 4H-SiC, where that layer comes nearest to the defect. A formation energy has the Fermi level there, and exchanges atoms with O₂ molecules. Atoms keep their numbers in the clean stack. The near atoms' places count from the defect's centre, with z across the layers. Each is at its periodic image nearest that, so a bond may cross the cell's edge. An IAO charge is an atom's charge in our DFT code's intrinsic atomic orbitals. A distortion includes any shift of whole layers against each other, which so small a cell can exaggerate.", "band_edges_eV": {"HSE06": {"4H-SiC": {"valence": 0.0, "conduction": 3.13}, "amorphous SiO₂": {"valence": -2.18, "conduction": 5.29}}, "HISS": {"4H-SiC": {"valence": 0.0, "conduction": 3.67}, "amorphous SiO₂": {"valence": -2.56, "conduction": 5.98}}, "TASK": {"4H-SiC": {"valence": 0.0, "conduction": 2.96}, "amorphous SiO₂": {"valence": -2.03, "conduction": 6.47}}, "r²SCAN": {"4H-SiC": {"valence": 0.0, "conduction": 2.6}, "amorphous SiO₂": {"valence": -1.77, "conduction": 4.6}}, "G₀W₀ from HSE06, in the bulk crystal, on HSE06's scale, with no like correction to the defect's levels": {"known_error": "G₀W₀'s edges aren't shown to be better than the hybrids'. It has no vertex terms or vibrations, its gap of Si is 1.41 eV, or 26% over the 1.12 measured at room temperature, and a start from r²SCAN made seven crystals' gaps 6 to 15% narrower.", "4H-SiC": {"valence": -0.68, "conduction": 3.01}}}, "lowest held charges as the Fermi level rises through the gap of 4H-SiC": {"HSE06": ["0", "−2"], "HISS": ["0", "−2"], "TASK": ["0", "−2"], "r²SCAN": ["0", "−2"]}, "charge_transition_levels": [{"charges": "0/−1", "eV": {"HSE06": 3.06, "HISS": 3.54, "TASK": 2.43, "r²SCAN": 2.32}, "against 4H-SiC": {"in the gap": ["HSE06", "HISS", "TASK", "r²SCAN"]}, "in_HSE06": {"both_charges_can_be_the_lowest": false, "mass_weighted_distortion_angstrom_root_u": 15.3, "note": "The two charges differ in their bonds, so the distortion and any relaxation energy include that rebonding, which may have a barrier.", "from the edges of 4H-SiC, eV": {"over_valence": 3.06, "under_conduction": 0.08}, "from the edges of amorphous SiO₂, eV": {"over_valence": 5.24, "under_conduction": 2.23}, "at the fixed atoms of charge −1": {"vertical_level_eV": 0.46, "relaxation_energy_eV": 2.6}, "eV in a cell of twice the area": 3.15}}, {"charges": "0/−2", "eV": {"HSE06": 2.39, "HISS": 2.86, "TASK": 1.91, "r²SCAN": 1.84}, "against 4H-SiC": {"in the gap": ["HSE06", "HISS", "TASK", "r²SCAN"]}, "in_HSE06": {"both_charges_can_be_the_lowest": true, "mass_weighted_distortion_angstrom_root_u": 9.7, "note": "The two charges differ in their bonds, so the distortion and any relaxation energy include that rebonding, which may have a barrier.", "from the edges of 4H-SiC, eV": {"over_valence": 2.39, "under_conduction": 0.74}, "from the edges of amorphous SiO₂, eV": {"over_valence": 4.58, "under_conduction": 2.9}, "eV in a cell of twice the area": 2.41}}, {"charges": "−1/−2", "eV": {"HSE06": 1.73, "HISS": 2.18, "TASK": 1.39, "r²SCAN": 1.37}, "against 4H-SiC": {"in the gap": ["HSE06", "HISS", "TASK", "r²SCAN"]}, "in_HSE06": {"both_charges_can_be_the_lowest": false, "mass_weighted_distortion_angstrom_root_u": 14.1, "note": "The two charges differ in their bonds, so the distortion and any relaxation energy include that rebonding, which may have a barrier.", "from the edges of 4H-SiC, eV": {"over_valence": 1.73, "under_conduction": 1.41}, "from the edges of amorphous SiO₂, eV": {"over_valence": 3.91, "under_conduction": 3.56}, "at the fixed atoms of charge −1": {"vertical_level_eV": 2.87, "relaxation_energy_eV": 1.14}, "eV in a cell of twice the area": 1.67}}], "U = E(q+1) + E(q−1) − 2E(q), in eV, by q": {"−1": {"HSE06": -1.33, "HISS": -1.36, "TASK": -1.04, "r²SCAN": -0.95}}, "charge_states": [{"charge": "0", "formation_energy_eV": {"HSE06": -0.71, "HISS": -1.02, "r²SCAN": -0.77}, "in_HSE06": {"net_spin_moment_mu_B": 0, "atoms": [{"atom": "O283", "bonds_angstrom": {"C162": 1.438, "Si174": 1.59}, "bond_angles_degrees": [126.2], "iao_charge": -0.65}, {"atom": "C162", "bonds_angstrom": {"O283": 1.438, "Si167": 1.862, "Si169": 1.866, "Si147": 1.91}, "bond_angles_degrees": [92.1, 93.6, 111.4, 111.7, 118.8, 128.2], "iao_charge": -0.65, "iao_charge_in_the_clean_stack": -1.08}, {"atom": "Si174", "bonds_angstrom": {"O283": 1.59, "O241": 1.612, "C156": 1.847, "C161": 1.867}, "bond_angles_degrees": [101.2, 106.4, 106.8, 109.3, 114.9, 117.1], "iao_charge": 1.49, "iao_charge_in_the_clean_stack": 1.29}], "new_bonds_angstrom": {"C162–O283": 1.44, "Si174–O283": 1.59}, "broken_bonds_angstrom": {"C162–Si174": 2.7}, "largest_move_of_a_host_atom_angstrom": {"within 5 Å": 0.6, "beyond": 0.38}, "included_correction_for_periodic_images_eV": 0.0, "near_atoms_angstrom": {"O283": [0.0, 0.0, 0.0], "C162": [0.25, 0.96, -1.04], "Si174": [-0.41, -1.52, -0.2], "Si167": [-1.13, 2.06, -0.46], "Si169": [1.99, 1.31, -0.46], "O241": [-0.7, -1.97, 1.32], "O253": [1.91, 1.31, 1.14], "O238": [-1.35, 1.96, 1.17], "C161": [1.06, -2.36, -0.99], "C156": [-2.02, -1.61, -1.11], "Si147": [0.18, 0.69, -2.93], "Si172": [-3.2, -0.29, -0.52], "O225": [-3.09, -0.11, 1.12], "C151": [-2.78, 1.44, -1.14], "C164": [3.16, -0.04, -1.08], "Si177": [2.79, -1.8, -0.44], "Si219": [-2.71, 1.32, 1.8]}}, "change of HSE06's formation energy in a cell of twice the area, eV": -0.11, "higher_forms_without_the_electronic_search": {"r²SCAN": [{"eV_higher": 0.57, "net_spin_moment_mu_B": 0, "new_bonds_angstrom": {"C161–O283": 1.46, "Si177–O283": 1.59}, "broken_bonds_angstrom": {"C161–Si177": 2.66}}, {"eV_higher": 1.0, "net_spin_moment_mu_B": 0, "new_bonds_angstrom": {"C162–O283": 1.45, "Si169–O283": 1.61}, "broken_bonds_angstrom": {"C162–Si169": 2.69}}, {"eV_higher": 2.08, "net_spin_moment_mu_B": 0, "new_bonds_angstrom": {"Si174–O283": 1.69, "O241–O283": 1.47}, "broken_bonds_angstrom": {"Si174–O241": 2.35}}, {"eV_higher": 2.47, "net_spin_moment_mu_B": 0, "new_bonds_angstrom": {"Si169–O283": 1.65, "Si174–O283": 1.83, "Si177–O283": 1.98}, "broken_bonds_angstrom": {"C157–Si169": 2.94}}, {"eV_higher": 2.57, "net_spin_moment_mu_B": 0, "new_bonds_angstrom": {"Si218–O283": 1.65, "O250–O283": 1.47}, "broken_bonds_angstrom": {"Si218–O250": 2.54}}, {"eV_higher": 2.71, "net_spin_moment_mu_B": 2, "new_bonds_angstrom": {"Si174–O283": 1.71, "Si177–O283": 1.66}, "broken_bonds_angstrom": {"C161–Si177": 2.48}}]}}, {"charge": "−1", "formation_energy_eV": {"HSE06": 2.34, "HISS": 2.52, "r²SCAN": 1.55}, "in_HSE06": {"net_spin_moment_mu_B": 1, "atoms": [{"atom": "O283", "bonds_angstrom": {"Si175": 1.642, "Si180": 1.827}, "bond_angles_degrees": [101.1], "iao_charge": -0.94}, {"atom": "C160", "bonds_angstrom": {"Si145": 1.718, "Si176": 1.802, "Si178": 1.805}, "bond_angles_degrees": [96.1, 127.5, 129.8], "iao_charge": -0.92, "iao_charge_in_the_clean_stack": -1.12}, {"atom": "Si175", "bonds_angstrom": {"O283": 1.642, "C159": 1.915, "C157": 1.946, "C181": 2.029}, "bond_angles_degrees": [84.7, 97.9, 109.0, 114.6, 119.7, 122.7], "iao_charge": 1.21, "iao_charge_in_the_clean_stack": 0.99}], "new_bonds_angstrom": {"Si175–O283": 1.64, "Si180–O283": 1.83}, "broken_bonds_angstrom": {"C160–Si175": 2.52}, "largest_move_of_a_host_atom_angstrom": {"within 5 Å": 1.04, "beyond": 0.21}, "hirshfeld_spins": {"C160": 0.46, "C181": 0.07}, "hyperfine_couplings_MHz": [{"atom": "C160", "isotope": "C-13", "isotropic": 61.0, "principal_values": [2.9, 4.0, 176.1]}, {"atom": "C181", "isotope": "C-13", "isotropic": 75.9, "principal_values": [69.8, 69.9, 87.9]}, {"atom": "C134", "isotope": "C-13", "isotropic": 41.2, "principal_values": [32.8, 32.9, 58.0]}, {"atom": "Si176", "isotope": "Si-29", "isotropic": 27.1, "principal_values": [25.1, 26.6, 29.7]}], "localised_orbitals": [{"eV": 0.67, "spin": "up", "filling": 1.0, "share_on_the_near_atoms": 0.6, "largest_shares": {"C160": 0.34, "C134": 0.09, "C165": 0.06, "C159": 0.05}}, {"eV": 2.84, "spin": "down", "filling": 0.0, "share_on_the_near_atoms": 0.76, "largest_shares": {"C160": 0.43, "C134": 0.07}}], "included_correction_for_periodic_images_eV": 0.13, "near_atoms_angstrom": {"Si174": [-0.28, -1.1, -0.38], "C162": [0.17, 0.66, -1.01], "O241": [-0.5, -1.4, 1.24], "Si167": [-1.11, 1.92, -0.45], "Si169": [1.88, 1.22, -0.4], "O253": [1.55, 1.24, 1.2], "O238": [-1.35, 1.84, 1.18], "C161": [1.1, -2.26, -0.99], "C156": [-1.95, -1.52, -1.12], "Si147": [0.19, 0.67, -2.92], "Si172": [-3.24, -0.28, -0.54], "O225": [-3.12, -0.11, 1.1], "C164": [3.18, 0.0, -1.0], "C151": [-2.77, 1.44, -1.18], "Si177": [2.85, -1.77, -0.42], "Si219": [-2.79, 1.34, 1.78], "C157": [2.34, 2.95, -1.06], "O283": [4.07, 2.02, 0.82], "Si180": [4.78, 0.7, -0.22], "Si175": [4.07, 3.28, -0.24], "C159": [5.41, 2.27, -1.16], "Si176": [3.8, -4.87, -0.63], "C181": [4.46, 5.09, 0.61], "C160": [4.54, 5.31, -1.66], "Si178": [-4.7, -5.54, -0.58], "Si145": [4.47, 5.08, -3.36]}}, "change of HSE06's formation energy in a cell of twice the area, eV": -0.01, "higher_forms_without_the_electronic_search": {"HSE06": [{"eV_higher": 0.31, "net_spin_moment_mu_B": 1, "new_bonds_angstrom": {"Si169–O283": 1.66, "Si174–O283": 1.83, "Si177–O283": 1.95}, "broken_bonds_angstrom": {"C157–Si169": 2.76}}], "r²SCAN": [{"eV_higher": 0.34, "net_spin_moment_mu_B": 1, "new_bonds_angstrom": {"Si169–O283": 1.66, "Si174–O283": 1.84, "Si177–O283": 1.95}, "broken_bonds_angstrom": {"C157–Si169": 2.75}}, {"eV_higher": 0.49, "net_spin_moment_mu_B": 1, "new_bonds_angstrom": {"Si169–O283": 1.83, "Si174–O283": 1.62}, "broken_bonds_angstrom": {"C162–Si174": 2.64}}, {"eV_higher": 0.55, "net_spin_moment_mu_B": 1, "new_bonds_angstrom": {"Si174–O283": 1.75, "Si177–O283": 1.7}}, {"eV_higher": 0.7, "net_spin_moment_mu_B": 1, "new_bonds_angstrom": {"Si167–O283": 1.85, "Si174–O283": 1.61}, "broken_bonds_angstrom": {"C162–Si174": 2.76}}]}}, {"charge": "−2", "formation_energy_eV": {"HSE06": 4.07, "HISS": 4.71, "r²SCAN": 2.92}, "in_HSE06": {"net_spin_moment_mu_B": 0, "atoms": [{"atom": "O283", "bonds_angstrom": {"Si174": 1.781, "Si177": 1.811, "Si169": 1.855}, "bond_angles_degrees": [100.0, 102.4, 103.5], "iao_charge": -0.91}], "new_bonds_angstrom": {"Si169–O283": 1.86, "Si174–O283": 1.78, "Si177–O283": 1.81}, "largest_move_of_a_host_atom_angstrom": {"within 5 Å": 0.51, "beyond": 0.18}, "included_correction_for_periodic_images_eV": 0.43, "near_atoms_angstrom": {"Si174": [-0.1, -1.1, -0.26], "C162": [0.12, 0.68, -1.08], "O283": [1.43, -0.62, 0.52], "Si169": [1.82, 0.98, -0.32], "O241": [-0.76, -1.53, 1.25], "Si167": [-1.12, 1.89, -0.48], "O238": [-1.33, 1.77, 1.16], "C156": [-1.93, -1.55, -1.1], "O253": [1.79, 1.69, 1.17], "C161": [1.05, -2.39, -1.09], "Si147": [0.17, 0.66, -2.93], "Si177": [2.66, -1.7, -0.27], "Si172": [-3.2, -0.33, -0.54], "C151": [-2.82, 1.41, -1.15], "O225": [-3.21, -0.12, 1.11], "C164": [3.22, -0.06, -1.1], "Si219": [-2.75, 1.28, 1.78]}}, "change of HSE06's formation energy in a cell of twice the area, eV": -0.06, "higher_forms_without_the_electronic_search": {"r²SCAN": [{"eV_higher": 0.08, "net_spin_moment_mu_B": 0, "new_bonds_angstrom": {"Si169–O283": 1.87, "Si174–O283": 1.78, "Si177–O283": 1.81}}, {"eV_higher": 0.54, "net_spin_moment_mu_B": 0, "new_bonds_angstrom": {"Si171–O283": 1.94, "Si173–O283": 1.83, "Si220–O283": 1.8}}, {"eV_higher": 0.64, "net_spin_moment_mu_B": 0, "new_bonds_angstrom": {"Si219–O283": 1.61, "Si220–O283": 1.75}, "broken_bonds_angstrom": {"Si219–O279": 3.06}}, {"eV_higher": 1.21, "net_spin_moment_mu_B": 0, "new_bonds_angstrom": {"Si167–O283": 1.78, "Si174–O283": 1.71}}]}}], "to_add_to_HSE06's_formation_energies_eV": {"with O from amorphous SiO₂ that is in equilibrium with the element Si": 4.29}, "charges_tried_and_not_held": {"HSE06": {"+1": "a hole lay in the stack's own filled states, wholly or in part"}, "r²SCAN": {"+1": "a hole lay in the stack's own filled states, wholly or in part"}}, "agreement_of_the_functionals": {"formation_energies_of_one_sign": "3 of 3"}, "run_times": ["r²SCAN relaxation in our DFT code, 28 runs (282 to 283 atoms): 48 to 713 s each on 16 vCPUs (AMD EPYC, Intel Xeon).", "search of the defect's forms with the learned potential PET-MAD, 2 runs (283 atoms): 829 to 1,048 s each on 16 vCPUs (AMD EPYC).", "r²SCAN single point with a search for lower states in our DFT code, 7 runs (282 to 283 atoms): 100 to 340 s each on 16 vCPUs (AMD EPYC, Intel Xeon).", "r²SCAN rough single points on the proposed forms in our DFT code, 8 runs (283 atoms): 74 to 197 s each on 16 vCPUs (AMD EPYC, Intel Xeon, Intel Xeon 6975P-C, Intel Xeon Platinum 8488C).", "r²SCAN relaxation in our DFT code, 5 runs (282 to 283 atoms): 11 to 16 s each on one H100.", "relaxations with a learned potential, and not DFT, 6 runs (283 atoms): 5 to 21 s each on one shared H100.", "HSE06 relaxation in our DFT code, 7 runs (282 to 283 atoms): 221 to 862 s each on 16 vCPUs (AMD EPYC, Intel Xeon).", "HSE06 single point with a search for lower states in our DFT code (282 atoms): 29 s on one H200.", "HSE06 single point with a search for lower states in our DFT code, 3 runs (283 atoms): 427 to 932 s each on 32 vCPUs (AMD EPYC, Intel Xeon).", "r²SCAN single point with a search for lower states in our DFT code, 2 runs (283 atoms): 13 to 14 s each on one H100.", "HSE06 relaxation in our DFT code, 4 runs (283 to 565 atoms): 30 to 93 s each on one H100.", "HSE06 single point with a search for lower states in our DFT code, 4 runs (283 atoms): 31 to 55 s each on one H100.", "HISS single point with a search for lower states in our DFT code (283 atoms): 553 s on 32 vCPUs (AMD EPYC).", "HISS single point with a search for lower states in our DFT code (282 atoms): 53 s on one H200.", "HISS single point with a search for lower states in our DFT code, 2 runs (283 atoms): 53 to 97 s each on one H100.", "TASK single point with a search for lower states in our DFT code, 2 runs (282 to 283 atoms): 84 to 114 s each on 16 vCPUs (AMD EPYC).", "TASK single point with a search for lower states in our DFT code, 2 runs (283 atoms): 11 to 20 s each on one H100.", "HSE06 relaxation in our DFT code (564 atoms): 32 s on one H200."]}